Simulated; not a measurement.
{"formula": "TaNb5Sb2", "space_group": "P-4m2", "property": "surface energy and work function", "of": {"face": "(0 0 1)", "termination": "half a plane of Nb, with Nb2Sb at 1.33 Å beneath it as cut"}, "method": {"name": "r²SCAN on a slab", "program": "dft", "known_error": "In our r²SCAN tests, work functions were 0.2 eV too low on average and up to 0.7 (37 faces of 16 crystals), and five elements' mean surface energies within 21% of measurement; compounds' are untested."}, "notes": ["The surface stress is rough: in our test on one face of a metal, it went from 0.8 to 1.9 N/m with the mesh and the thickness.", "The cut leaves half of one plane on each side, and a face that ends in a whole plane can have very different values.", "The cut breaks 28.8 Nb–Nb (3.23 to 3.25 Å), 21.6 Nb–Sb (2.95 to 2.96 Å) and 3.6 Ta–Nb (2.64 Å) bonds per nm², for the two new faces together.", "The slab is bare and stoichiometric. A learned potential (PET-OMat) chose its cut and starting positions, from which r²SCAN relaxed it. A reconstruction may have been missed, and no other thickness was tried.", "The values leave out spin–orbit coupling."], "values": {"surface_energy_J_per_m2": 2.16, "work_function_eV": 3.7, "tensile_surface_stress_averaged_over_directions_N_per_m": 2.6, "outer_atoms_move_out_from_slab_middle_A": {"Nb": -0.17}}, "structure": {"cell": {"a": 5.274, "c": 5.288}, "sites": [["Ta", "1a", 0, 0, 0], ["Nb", "1d", 0, 0, 0.5], ["Nb", "4k", 0.2496, 0.5, 0.2487], ["Sb", "2g", 0, 0.5, 0.7493]], "relaxed_in": "r²SCAN", "starting_structure": "a calculated one from the Open Quantum Materials Database", "slab": {"atoms": 48, "thickness_A": 15.9, "surface_cell": {"a": 7.46, "b": 7.46, "gamma": 90.0}}}, "ground_state": {"method": "r²SCAN", "program": "dft", "energy_above_hull_meV_per_atom": 1, "magnetic_order": "none"}, "notes_on_the_results": {"notes": ["Another cut of this face gives 2.2 J/m², as the mean of its two sides."]}, "run_times": {"this_property": ["The learned potential PET-OMat, first guess at the structure, which DFT may not use (8 atoms): 11 s on 4 vCPUs (AMD EPYC).", "The learned potential PET-OMat, screening and relaxations of candidate slabs, 4 runs (at most 112 atoms): from 41 s (1 face) to 3.3 min (12 faces) on 16 vCPUs (AMD EPYC), summing to 5.7 min.", "r²SCAN relaxation in a fixed cell, 6 runs (cell with vacuum): from 35 s (24 atoms, 35 k-points, 6 steps) to 2.7 min (48 atoms, 25 k-points, 7 steps) on 16 vCPUs (Intel Xeon), summing to 7.8 min.", "r²SCAN single point, 8 runs: from 47 s (16 atoms, 832 k-points) to 3.0 min (48 atoms, 64 k-points, cell with vacuum) on 16 vCPUs (Intel Xeon), summing to 10 min.", "r²SCAN single point, 3 runs (8 atoms): from 57 s (1,573 k-points) to 2.6 min (1,584 k-points) on 4 vCPUs (Intel Xeon), summing to 5.1 min.", "Together these used 6.7 vCPU-hours.", "These runs were for 6 cuts of its faces together."]}}